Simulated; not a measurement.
{"formula": "Ba4SrAu2", "space_group": "Ima2", "property": "electric field gradients and quadrupole couplings", "method": {"name": "r²SCAN", "program": "dft", "known_error": "These runs use the DFT code's usual PAW data, as the ground state did."}, "notes": ["The gradients are for atoms at rest. Vzz is the tensor's principal value of largest size. A coupling is the size of eQVzz/h, for the isotope's tabulated quadrupole moment Q (Stone, IAEA, INDC(NDS)-0833, 2021). A site's number counts its element's sites in the structure's order.", "Spin–orbit coupling is left out, which can move the gradients at and beside Au. In our tests it moved some heavy elements' by next to nothing, and Bi's in Bi₂Se₃ by over half.", "The gradients are those of the magnetic state, whose order, uneven filling of the orbitals or slight distortion can give a site a gradient or an asymmetry that the structure's symmetry forbids. Where it makes a site's atoms differ, the largest is given. An NQR line leaves out the hyperfine field of that order, which would split it.", "The remaining notes are on the crystal's structure and ground state.", "r²SCAN can give a metal moments that are too large, or that the real one lacks, and can choose the wrong order."], "caution": "Some of these results are doubtful; see the notes after them.", "values": {"sites": {"Ba1": {"Vzz_1e21_V_per_m2": 5.03, "asymmetry": 0.13, "isotope": "137Ba", "quadrupole_coupling_size_MHz": 28.7, "highest_NQR_line_MHz": 14.4}, "Ba2": {"Vzz_1e21_V_per_m2": -6.07, "asymmetry": 0.04, "isotope": "137Ba", "quadrupole_coupling_size_MHz": 34.6, "highest_NQR_line_MHz": 17.3}, "Ba3": {"Vzz_1e21_V_per_m2": 3.81, "asymmetry": 0.24, "isotope": "137Ba", "quadrupole_coupling_size_MHz": 21.8, "highest_NQR_line_MHz": 11.0}, "Sr": {"Vzz_1e21_V_per_m2": 2.78, "asymmetry": 0.76, "isotope": "87Sr", "quadrupole_coupling_size_MHz": 20.5, "highest_NQR_line_MHz": 3.25}, "Au1": {"Vzz_1e21_V_per_m2": 13.2, "asymmetry": 0.92, "Vzz_axis": "along a", "isotope": "197Au", "quadrupole_coupling_size_MHz": 175, "highest_NQR_line_MHz": 99.0}, "Au2": {"Vzz_1e21_V_per_m2": -12.2, "asymmetry": 0.92, "Vzz_axis": "towards a neighbouring Ba", "isotope": "197Au", "quadrupole_coupling_size_MHz": 161, "highest_NQR_line_MHz": 91.3}}}, "structure": {"cell": {"a": 8.807, "b": 20.243, "c": 7.651}, "sites": [["Ba", "4b", 0.25, 0.0042, 0.0174], ["Ba", "4b", 0.25, 0.113, 0.5], ["Ba", "8c", 0.0105, 0.6922, 0.5235], ["Sr", "4b", 0.25, 0.5965, 1], ["Au", "4a", 0, 0, 0.3311], ["Au", "4b", 0.25, 0.2455, 0.7658]], "relaxed_in": "r²SCAN", "starting_structure": "a calculated one from the Alexandria database"}, "ground_state": {"method": "r²SCAN", "program": "dft", "energy_above_hull_meV_per_atom": 58, "magnetic_order": "ferromagnetic", "kind_of_order_is_decided_in_this_method": false}, "notes_on_the_results": {"notes": ["By Löwdin's projections in the DFT code, Au1's d orbitals hold 9.70 electrons, and dxy + dx²−y² − (dxz + dyz)/2 − dz² is +0.02, with z along the axis of Vzz; Au2's d orbitals hold 9.69 electrons, and dxy + dx²−y² − (dxz + dyz)/2 − dz² is −0.02, with z along the axis of Vzz. These counts move charge from anions to cations, so they compare only between sites with like neighbours, and to about 0.03 electron. A positive imbalance makes Vzz more positive, but uneven p orbitals, which aren't counted, often outweigh it.", "The gradient at Au1 and Au2 is less sure than the known error says. Those of linear gold(I) were 11 to 38% too small, and those of square-planar gold(III) up to 1.9 mm/s off, most of all where the measured one is near zero.", "At Ba1, Ba2, Ba3 and Sr, a coarser mesh of k-points may change the gradient by up to a quarter, or by 0.04 × 10²¹ V/m² where it is small.", "Where the asymmetry is near 1, Vzz's sign and axis say little."]}, "run_times": {"this_property": ["r²SCAN single point with electric field gradients (14 atoms, 320 k-points, spin-polarised): 11 min on 16 vCPUs (Intel Xeon).", "r²SCAN single point with electric field gradients on a coarser k-mesh as a check (14 atoms, 144 k-points, spin-polarised): 5.3 min on 16 vCPUs (Intel Xeon).", "r²SCAN single point (14 atoms, 144 k-points, spin-polarised): 24 min on 16 vCPUs (Intel Xeon).", "Together these used 11 vCPU-hours."]}}